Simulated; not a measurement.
{"formula": "MgSO4", "space_group": "Pnma", "property": "point defect", "of": {"defect": "interstitial Li"}, "method": {"name": "r²SCAN supercell at one k-point, searched from several starting structures in PBEsol, corrected for its size, and set against HSE06's band edges", "program": "VASP 6.6.1, with our DFT code for the band edges and the permittivity, and pydefect 0.10.1 for the correction"}, "notes": ["Charges from +1 to −1 were calculated, in a supercell of 96 atoms whose images lie 10.9 Å apart. There, at one mean-value k-point, away from Γ, VASP relaxed eight defect structures with PBEsol, and then, with r²SCAN, the best at each charge that the defect held. A relaxation stops, often at its first step in the second functional, once it is predicted to gain under 4 meV more in the first or 8 meV in the second, and that gain is counted. One that runs out of steps may have up to 50 meV left. The size correction (after Kumagai and Oba) uses a static permittivity of 6.6 to 9.5 by axis.", "Only its likeliest places were calculated, so a lower one may have been missed. Only the nearest neighbours are listed, so longer bonds may be left out. HSE06 often makes so wide a gap too narrow, by a few tenths of an eV or, in the widest, by over 2 eV, so levels may lie further from one edge or both than is given, and one just inside the true gap may be missed. The edges' error also passes into the formation energies of charged states, and of those with a shallow or localised carrier.", "The remaining notes are on the crystal's structure and ground state.", "The gap in r²SCAN is typically 20 to 30% too narrow, by our tests."], "caution": "Some of these results are doubtful; see the notes after them.", "values": {"host_band_gap_eV": 7.84, "stable_charges": [1], "further_charges_may_be_stable": true, "transition_levels": [], "formation_energy_with_fermi_level_at_valence_band_top_eV": {"+1": -2.96}, "formation_energy_with_fermi_level_in_mid_gap_eV": 0.96, "growth_for_these_energies": {"favours_the_defect": "most", "chemical_potentials_from_elements_at_0_K_eV": {"Li": -2.73}, "in_equilibrium_with": ["elemental S", "solid MgO from the Materials Project", "solid Li₂Mg₂(SO₄)₃ from the Materials Project"]}}, "structure": {"cell": {"a": 8.611, "b": 6.66, "c": 4.756}, "sites": [["Mg", "4a", 0, 0, 0], ["S", "4c", 0.1788, 0.25, 0.476], ["O", "4c", 0.1244, 0.25, 0.7728], ["O", "4c", 0.3529, 0.25, 0.4613], ["O", "8d", 0.1249, 0.0674, 0.3367]], "relaxed_in": "r²SCAN", "starting_structure": "a measured one from the Crystallography Open Database"}, "ground_state": {"method": "r²SCAN", "program": "our DFT code", "energy_above_hull_meV_per_atom": 5, "magnetic_order": "none"}, "notes_on_the_results": {"notes": ["Aligned by the mean electrostatic potential, HSE06's valence-band top lies 0.87 eV below r²SCAN's, and its conduction-band bottom 0.37 eV above r²SCAN's, whose gap is 6.59 eV with the supercell's settings. Unless it is said below, a deep level stays put while those edges move, so its depth changes by that edge's shift.", "At a charge of +1, it has 5 O at 2.05 to 2.33 Å. At a charge of −1, it has 3 O at 1.71 to 2.05 Å, and one O atom has moved 0.9 Å off its site.", "From its element at 0 K, whatever else that would form, it costs 2.73 eV less.", "The following capture's numbers are only for information, and aren't settled, since the energy of one of its two charges isn't. At a charge of −1 the defect can capture a hole from the valence-band top, which frees 4.99 eV. The atoms then move, by 3.4 amu^½ Å in mass-weighted distance, and give 1.78 eV to phonons, so the emission peaks at 3.21 eV. Of that relaxation, 0.50 eV is the correction for the cell's size, mostly for the ions' polarisation beyond it. The motion and its forces are only those within the cell. By the forces that set off that motion, the phonons' mean energy is 67 meV, and so the Huang–Rhys factor is 27. That makes the band 0.81 eV wide at half its height in the cold, and 0.88 eV at 300 K. The two states' parabolas cross 1.4 eV up, which is the classical barrier to capture without light. Any error in HSE06's gap passes into these energies. This capture is at the level (0/−1), 4.99 eV above the valence-band top and 2.85 eV below the conduction-band bottom. That isn't among the levels above, since the state at a charge of 0 misses being stable by 0.44 eV where it comes nearest. In that state, with one unpaired electron and 91% of the atoms' spin on two O and one S, it has 4 O at 1.86 to 2.17 Å.", "At a charge of −1 the defect has more electrons than its kind usually holds. The extra electrons may be trapped on the host's atoms beside it, and no run shows whether they would be lower if trapped far away.", "A charge more negative than 0 would be unusual for this defect, and isn't counted. Whether a charge more negative than +1 is stable isn't known, since that turns on an energy that this method can't give.", "These numbers aren't settled, and are only for information. With the Fermi level at the valence-band top, the formation energy came out at 2.91 eV at a charge of 0 and 7.90 eV at −1. Counted from the valence-band top, the runs put the level (+1/−1) at 5.43 eV.", "O₂ is taken as no richer than at 1000 K and 1 bar, and all else is at 0 K. With the Fermi level less than 2.96 eV above the valence-band top its energy is below zero, so it would form until it had pushed the Fermi level back.", "The remaining notes are on the crystal's structure and ground state.", "The crystal lies 5 meV per atom above another structure of this formula, a measured one (COD 2300128) in space group Cmcm."], "on_the_method": {"known_error": "This sort of defect wasn't checked systematically, but donors' levels deeper than 0.1 eV were 0.4 eV from measured ones on average, and anion vacancies' 0.6 eV; formation energies were 0.5 eV off for Schottky and Frenkel pairs, nearly all in halides, and a like calculation of neutral oxygen vacancies was 0.8 eV off."}}, "run_times": {"this_property": ["Our DFT code, r²SCAN single point (24 atoms, 36 k-points): 7 s on 4 vCPUs (Intel Xeon).", "Our DFT code, HSE06 single point with band energies (24 atoms, 24 k-points, bands at 2 k-points): 49 s on 16 vCPUs (Intel Xeon).", "Our DFT code, r²SCAN single point with band energies (24 atoms, 90 k-points, bands at 4 k-points): 18 s on 4 vCPUs (Intel Xeon).", "Our DFT code, r²SCAN DFPT Γ-point phonons, permittivity and Born charges with their ground state (24 atoms, 36 k-points, further k-points of its own for the field's response): 1.9 min on 4 vCPUs (Intel Xeon 6975P-C).", "pydefect, finite-size charge corrections, 9 runs: 2 to 3 s each on 4 vCPUs, summing to 21 s.", "Its runs, timed or not, include those on the perfect crystal, and any on an element, but not those behind its hull of competing phases."]}}